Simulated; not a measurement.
{"formula": "LaCuO2", "space_group": "R-3m", "property": "the optical frequencies, with the atoms that move in each", "method": {"name": "lattice dynamics at Γ, starting from the crystal as relaxed in PBE+D3", "program": "our DFT code", "run_in": "PBE+D3", "as_run": ["Our DFT code calculated the vibrations at Γ by perturbation theory in PBE+D3, for the relaxed crystal."], "in_general": "The harmonic frequencies at the zone centre of the primitive cell are calculated in the ground state's own method and magnetic order, for a metal or an insulator. They leave out the longitudinal shift, anharmonicity and the rest of the zone, so they can't show that a crystal is stable. Against 15 or more crystals' measurements, r²SCAN's and HSE06's highest frequency was typically 2 or 3% off, more if soft. Our DFT code gives the force constants, or VASP the forces on displaced atoms, from which our own scripts take them. The scripts impose the crystal's symmetry and the acoustic sum rule, and find the modes."}, "notes": ["Our DFT code calculated the vibrations at Γ by perturbation theory in PBE+D3, for the relaxed crystal."], "values": {"lowest_optical_vibration_at_Γ_in_cm⁻¹": 111, "highest_vibration_at_Γ_without_the_longitudinal_shift_in_cm⁻¹": 636}, "structure": {"cell": {"a": 3.834, "c": 16.96}, "sites": [["La", "3a", 0, 0, 0], ["Cu", "3b", 0, 0, 0.5], ["O", "6c", 0, 0, 0.3935]], "relaxed_in": "PBE+D3", "starting_structure": "a measured one from the Crystallography Open Database"}, "notes_on_the_results": {"notes": ["Optical vibrations at Γ in cm⁻¹, each with the element that has the largest share of its kinetic energy: 111 (×2, 69% Cu), 193 (43% Cu), 278 (×2, 86% O), 297 (×2, 100% O), 603 (70% O), 636 (100% O). In a polar crystal these are the transverse frequencies.", "Each element's frequency in cm⁻¹, if one of its atoms moved in every primitive cell, all in step, with the other atoms held, as a root mean square over sites and directions: La 112, Cu 224 and O 403. That leaves out the forces between an atom and its own copies, the nearest 3.8 Å away, so an atom that moved alone could be far faster. The root mean square of all the frequencies at Γ, with the three acoustic ones as zero, is 311 cm⁻¹."]}, "run_times": {"this_calculation": ["Our DFT code, PBE+D3 DFPT Γ-point phonons with their ground state (4 atoms, 196 k-points): 13 s on 4 vCPUs (AMD EPYC)."]}}